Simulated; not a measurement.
{"formula": "Co3OF5", "space_group": "Pm", "property": "electric field gradients and quadrupole couplings", "method": {"name": "r²SCAN+U (U = 2.3 eV on Co)", "program": "dft", "known_error": "In our tests on 74 crystals, none a known magnet or with a U, 83 quadrupole couplings lay typically 10% from the measured ones, but small ones can be far off, and in four salts with nearly degenerate d orbitals Fe's Mössbauer splittings were mostly 1.6 to 3 times too large."}, "notes": ["The gradients are for atoms at rest. Vzz is the tensor's principal value of largest size. A coupling is the size of eQVzz/h, for the isotope's tabulated quadrupole moment Q (Stone, IAEA, INDC(NDS)-0833, 2021). A site's number counts its element's sites in the structure's order.", "The gradients are those of the magnetic state, whose order, uneven filling of the orbitals or slight distortion can give a site a gradient or an asymmetry that the structure's symmetry forbids. Where it makes a site's atoms differ, the largest is given. An NQR line leaves out the hyperfine field of that order, which would split it.", "The remaining notes are on the crystal's structure and ground state.", "In our tests on five chlorides and bromides, the gap in r²SCAN with a U was up to 1.5 eV too narrow. We have tested no fluoride, whose gap may be several eV too narrow.", "r²SCAN+U can choose the wrong magnetic order, or give one to a crystal that really has none."], "caution": "Some of these results are doubtful; see the notes after them.", "structure": {"cell": {"a": 6.542, "b": 3.142, "c": 10.365, "beta": 108.3}, "sites": [["Co", "1a", 0, 0, 0], ["Co", "1a", 0.3035, 0, 0.6453], ["Co", "1a", 0.6388, 0, 0.3224], ["Co", "1b", 0.1485, 0.5, 0.3432], ["Co", "1b", 0.4559, 0.5, 0.9868], ["Co", "1b", 0.8115, 0.5, 0.6624], ["O", "1a", 0.264, 0, 0.9943], ["O", "1b", 0.2377, 0.5, 0.5192], ["F", "1a", 0.0099, 0, 0.6679], ["F", "1a", 0.3289, 0, 0.3168], ["F", "1a", 0.6147, 0, 0.657], ["F", "1a", 0.6867, 0, 0.9958], ["F", "1a", 0.9442, 0, 0.3207], ["F", "1b", 0.0377, 0.5, 0.1356], ["F", "1b", 0.3799, 0.5, 0.784], ["F", "1b", 0.5752, 0.5, 0.1928], ["F", "1b", 0.7088, 0.5, 0.4558], ["F", "1b", 0.9018, 0.5, 0.8695]], "relaxed_in": "r²SCAN+U (U = 2.3 eV on Co)", "starting_structure": "a calculated one from the Materials Project"}, "values": {"sites": {"Co1": {"Vzz_1e21_V_per_m2": 5.4, "asymmetry": 0.2, "Vzz_axis": "along a (towards a neighbouring O)", "isotope": "59Co", "quadrupole_coupling_size_MHz": 54.9, "highest_NQR_line_MHz": 11.7}, "Co2": {"Vzz_1e21_V_per_m2": -10.1, "asymmetry": 0.25, "Vzz_axis": "along b", "isotope": "59Co", "quadrupole_coupling_size_MHz": 103, "highest_NQR_line_MHz": 21.9}, "Co3": {"Vzz_1e21_V_per_m2": -9.49, "asymmetry": 0.66, "Vzz_axis": "along b", "isotope": "59Co", "quadrupole_coupling_size_MHz": 96.4, "highest_NQR_line_MHz": 19.7}, "Co4": {"Vzz_1e21_V_per_m2": 5.38, "asymmetry": 0.06, "Vzz_axis": "towards a neighbouring O", "isotope": "59Co", "quadrupole_coupling_size_MHz": 54.7, "highest_NQR_line_MHz": 11.7}, "Co5": {"Vzz_1e21_V_per_m2": -8.59, "asymmetry": 0.83, "Vzz_axis": "along b", "isotope": "59Co", "quadrupole_coupling_size_MHz": 87.2, "highest_NQR_line_MHz": 17.3}, "Co6": {"Vzz_1e21_V_per_m2": -10.0, "asymmetry": 0.5, "Vzz_axis": "along b", "isotope": "59Co", "quadrupole_coupling_size_MHz": 102, "highest_NQR_line_MHz": 21.2}, "O1": {"Vzz_1e21_V_per_m2": -3.73, "asymmetry": 0.61, "isotope": "17O", "quadrupole_coupling_size_MHz": 2.31, "highest_NQR_line_MHz": 0.652}, "O2": {"Vzz_1e21_V_per_m2": 4.56, "asymmetry": 0.96, "isotope": "17O", "quadrupole_coupling_size_MHz": 2.82, "highest_NQR_line_MHz": 0.752}, "F1": {"Vzz_1e21_V_per_m2": -7.06, "asymmetry": 0.48}, "F2": {"Vzz_1e21_V_per_m2": -7.71, "asymmetry": 0.25}, "F3": {"Vzz_1e21_V_per_m2": -7.17, "asymmetry": 0.5}, "F4": {"Vzz_1e21_V_per_m2": -7.69, "asymmetry": 0.95}, "F5": {"Vzz_1e21_V_per_m2": -7.87, "asymmetry": 0.25}, "F6": {"Vzz_1e21_V_per_m2": -8.47, "asymmetry": 0.44}, "F7": {"Vzz_1e21_V_per_m2": -7.31, "asymmetry": 0.64}, "F8": {"Vzz_1e21_V_per_m2": -7.4, "asymmetry": 0.48}, "F9": {"Vzz_1e21_V_per_m2": -6.99, "asymmetry": 0.5}, "F10": {"Vzz_1e21_V_per_m2": -8.29, "asymmetry": 0.3}}}, "ground_state": {"method": "r²SCAN+U", "program": "dft", "energy_above_hull_meV_per_atom": 51, "magnetic_order": "ferrimagnetic"}, "notes_on_the_results": {"notes": ["By Löwdin's projections, Co2's d orbitals hold 7.17 electrons, and dxy + dx²−y² − (dxz + dyz)/2 − dz² is −0.31, with z along the axis of Vzz; Co3's d orbitals hold 7.18 electrons, and dxy + dx²−y² − (dxz + dyz)/2 − dz² is −0.30, with z along the axis of Vzz; Co6's d orbitals hold 7.18 electrons, and dxy + dx²−y² − (dxz + dyz)/2 − dz² is −0.30, with z along the axis of Vzz. These counts move charge from anions to cations, so they compare only between sites with like neighbours, and to about 0.03 electron. A positive imbalance makes Vzz more positive, but uneven p orbitals, which aren't counted, often outweigh it.", "Where the asymmetry is near 1, Vzz's sign and axis say little.", "The remaining notes are on the crystal's structure and ground state.", "Another structure of this formula, one from the Materials Project in space group Pmn2_1, lies 8 meV per atom below the crystal.", "Its opposed Co moments are equal, as in an antiferromagnet, and it counts as ferrimagnetic only because no symmetry relates their sites.", "Against the structure on which the magnetic orders were first compared, the lowest one's relaxation strains the crystal by up to 1.0% and shifts atoms by up to 0.09 Å.", "The electrons with a U may settle in several states, and this is the lowest that a search found in this cell."]}, "run_times": {"this_property": ["r²SCAN+U single point with electric field gradients (18 atoms, 200 k-points, spin-polarised): 82 s on 16 vCPUs (Intel Xeon).", "r²SCAN+U single point (18 atoms, 200 k-points, spin-polarised): 1.9 min on 16 vCPUs (Intel Xeon).", "Together these used 51 vCPU-minutes."]}}